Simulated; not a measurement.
{"formula": "AcOBr", "space_group": "P4/nmm", "property": "electronic permittivity and Born charges", "method": {"name": "HSE06 perturbation theory, with the ions held, on the structure from r²SCAN", "program": "dft", "known_error": "In our tests of HSE06 on 19 crystals without moments, the electronic permittivity was typically 2% from the measured one, and at worst 35% too low."}, "notes": ["The indices and the reflectance, at normal incidence, hold well below the gap and above the vibrations, and the polarisability is by Clausius and Mossotti's relation. A single permittivity is a mean over directions, and the single index and the reflectance follow from the mean electronic permittivity. The principal indices are listed lowest first, and the birefringence is their spread.", "Tensors have x along a and y in the plane of a and b, and a Born tensor is that of the atom at its site's listed position, with a row for each direction of the field.", "The structure's stability wasn't tested in HSE06.", "The values leave out spin–orbit coupling.", "The remaining notes are on the crystal's structure and ground state.", "The gap in r²SCAN is typically 20 to 30% too narrow, by our tests.", "With spin–orbit coupling a gap in r²SCAN is usually too narrow, so it needn't be nearer the real one than the gap without."], "caution": "Some of these results are doubtful; see the notes after them.", "values": {"electronic_permittivity": 3.98, "refractive_index": 1.99, "principal_refractive_indices": [1.97, 2.006, 2.006], "birefringence": 0.036, "reflectance_below_the_gap": 0.11, "electronic_polarisability_Å3_per_formula_unit": 8.39, "electronic_permittivity_tensor": [[4.03, 0, 0], [0, 4.03, 0], [0, 0, 3.88]], "born_charges_e": [{"site": "Ac", "mean": 4.09, "tensor": [[4.29, 0, 0], [0, 4.29, 0], [0, 0, 3.69]]}, {"site": "O", "mean": -2.71, "tensor": [[-2.9, 0, 0], [0, -2.9, 0], [0, 0, -2.34]]}, {"site": "Br", "mean": -1.38, "tensor": [[-1.39, 0, 0], [0, -1.39, 0], [0, 0, -1.35]]}]}, "structure": {"origin_choice": 2, "cell": {"a": 4.307, "c": 7.602}, "sites": [["Ac", "2c", 0.25, 0.25, 0.1642], ["O", "2a", 0.75, 0.25, 0], ["Br", "2c", 0.25, 0.25, 0.6363]], "relaxed_in": "r²SCAN", "starting_structure": "a measured one from the Crystallography Open Database"}, "ground_state": {"method": "r²SCAN", "program": "dft", "energy_above_hull_meV_per_atom": 0, "magnetic_order": "none"}, "notes_on_the_results": {"notes": ["Those differ slightly, which adds to the error of any difference between the runs, and can by itself fail a check.", "The field's first k-mesh was too coarse, so HSE06's response is from a finer one."]}, "run_times": {"this_property": ["HSE06 single point (6 atoms, 16 k-points): 7 s on 16 vCPUs (AMD EPYC).", "HSE06 DFPT permittivity and Born charges with their ground state (6 atoms, 16 k-points): 94 s on 16 vCPUs (AMD EPYC).", "HSE06 DFPT permittivity and Born charges with their ground state (6 atoms, 64 k-points, further k-points of its own for the field's response): 52 s on 16 vCPUs (AMD EPYC).", "Together these used 41 vCPU-minutes."]}}